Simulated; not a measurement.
{"formula": "Cs3Ag3Bi2", "space_group": "R-3m", "property": "band gap", "method": {"name": "HSE06, without phonons or spin–orbit coupling, but for the values that name the coupling", "program": "dft", "known_error": "In our tests on 56 compounds of Tl, Pb or Bi, HSE06 without spin–orbit coupling missed the measured gap by 0.5 eV on average, and was usually too wide."}, "notes": ["HSE06's band edges were sought on its k-mesh, at points where the ground state's bands lie at or near their edges, and where its own levels pointed to a narrower gap. So a place that symmetry doesn't fix is usually taken from those bands, and is only rough.", "The change that spin–orbit coupling makes to the gap is from HSE06 made self-consistent with it.", "In our tests on 16 gaps under 4 eV, HSE06 with the coupling was 0.2 eV narrower than measured on average, and it can be 1 eV narrower in an ionic crystal.", "Coordinates of k are in the reciprocal axes of the conventional cell."], "structure": {"cell": {"a": 6.66, "c": 23.322}, "sites": [["Cs", "3a", 0, 0, 0], ["Cs", "6c", 0, 0, 0.4159], ["Ag", "9d", 0.5, 0, 0.5], ["Bi", "6c", 0, 0, 0.2528]], "relaxed_in": "r²SCAN+rVV10", "starting_structure": "a calculated one, made by putting other elements into a structure from the Materials Project or the Crystallography Open Database and relaxing it with the learned potential PET-OMat"}, "values": {"band_gap_eV": 1.58, "gap_type": "indirect", "valence_top_at": "near k = (0.22, 0.39, 1)", "conduction_bottom_at": "zone-boundary point k = (0, 0, 1.5)", "least_direct_gap_eV": 1.87, "least_direct_gap_at": "zone-boundary point k = (0, 0.5, 1)", "band_gap_with_spin_orbit_eV": 1.35, "least_direct_gap_with_spin_orbit_eV": 1.68}, "ground_state": {"method": "r²SCAN+rVV10", "program": "dft", "energy_above_hull_meV_per_atom": 15, "band_gap_eV": 1.32, "band_gap_with_spin_orbit_eV": 1.12, "magnetic_order": "none"}, "run_times": {"this_property": ["HSE06 single point with band energies, 2 runs (8 atoms, bands at 2 k-points): 17 s (16 k-points) and 52 s (4×4×4 k-mesh) on 16 vCPUs (Intel Xeon).", "HSE06+SOC single point with band energies (8 atoms, 16 k-points, bands at 2 k-points): 1.7 min on 16 vCPUs (Intel Xeon).", "Together these used 46 vCPU-minutes."]}}